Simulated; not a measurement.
{"fragment": "SiH3SiH2", "formula": "Si2H5", "face": "NiSi(010)", "about": "Part of a network of reactions for the thermal atomic layer deposition of NiSi on itself. The slab was cut from the crystal at rev-vdW-DF2's lattice (a = 5.156, b = 3.364, c = 5.600 Å), and is 6.7 Å thick, with its lowest 40% of atoms held and Ni and Si outermost. In rev-vdW-DF2 its surface energy is 16% above that of the lowest face that was tried, (111), at chemical potentials midway between those of the film's equilibria with its two neighbouring solids. In rev-vdW-DF2's tests of this slab with Cl, CO and an adatom, a finer k-mesh than the energies' moved an energy of adsorption by up to 0.01 eV (0.9%), a wider cell (where the site was the same) by 0.05 eV (3.9%), and more held layers by 0.03 eV (2.3%), where the percentages are of those energies' mean size. Large adsorbates in the wide cell also shift the top atoms sideways, by up to 0.5 Å, which those tests don't cover. ", "method": "Plane-wave PAW DFT. rev-vdW-DF2 made the structures and vibrations, from starts that learned potentials proposed, and r²SCAN+rVV10, optB88-vdW and RPBE are single points on those structures. optB88-vdW is close kin to rev-vdW-DF2, so their agreement shows little, and RPBE has no dispersion, so it binds large fragments too weakly. A star marks what is adsorbed. Each fragment is alone in its cell on a clean face, where a film that grows is crowded and rough. Energies are electronic, with no zero-point energy unless they say so. The slab is Ni40Si40, with its lowest 32 atoms held, in a cell of 1.16 nm² by 22.5 Å, with a dipole correction. Its k-mesh is 2×2 shifted for structures and 3×3 shifted for energies, which are extrapolated from a Gaussian smearing of 0.2 eV. Each energy had a search for lower electronic states. rev-vdW-DF2's also tested for a magnet, and the other methods have spin only where it found one. Free molecules and solids were relaxed in rev-vdW-DF2 too, in cells and meshes of their own, and each method has one cutoff for them and the slab. Atoms count as bonded within 1.22 times the sum of their covalent radii plus 0.1 Å, and hollows of different stacking aren't told apart. Wavenumbers are with the slab held still, so by the reduced mass the stretch of a bond to one of its atoms is too low, by up to about half where that atom is much the lighter.", "search": "The learned potential PET-MAD relaxed 40 starts, which were made by docking it at random sites. It then tried 16 changes to the lowest. Another learned potential relaxed 96 more starts. DFT relaxed 6 of the proposed structures. Its state came from none of those searches' starts, but from a second search or a saddle's descent.", "known_errors": ["Against 9 binding energies of H, O and small molecules on Ru, Rh and Ir, derived from measurements, the mean absolute error was 0.33 eV (29% of the mean size) in rev-vdW-DF2, 0.49 (43%) in r²SCAN+rVV10, 0.33 (29%) in optB88-vdW and 0.29 (25%) in RPBE. In rev-vdW-DF2, all of them were too strong. RPBE's error is mostly that of NH₃ and two alkanes, which it binds too weakly or not at all. In rev-vdW-DF2, 7 differences between them of over 0.2 eV (0.61 on average) were 25% off, and 100% had the right sign. So rev-vdW-DF2 missed our pass mark (0.2 eV and 25%, with differences under 50% off and 85% right in sign). Trends between faces are barely tested. No measured case had a halogen, a precursor or a large ligand, or was on Mo or a compound.", "A random 75 early fragments were searched again, about three times as hard and from another seed. In rev-vdW-DF2 that found a state over 0.1 eV lower (3% of a mean formation energy) in 6 of them, by at most 0.8 eV. The larger ones among them had had about 50 to 65 starts on PET-MAD, where later ones have 112."], "first_starts_that_became_something_else_on_PET-MAD": {"SiH3SiH* + H*": 1}, "formation_energy_eV": {"reaction": "2 SiH4(g) → SiH3SiH2* + 1.5 H2(g)", "rev-vdW-DF2": -1.61, "r²SCAN+rVV10": -1.96, "optB88-vdW": -1.37, "RPBE": -0.71, "range": "1.25 eV, 88% of their mean size (0.59 eV without RPBE)", "signs": "agree"}, "in_rev-vdW-DF2": {"bonded": "Si to 1 Ni and 2 Si; H to 1 Si; Si to 2 Ni; H to 1 Ni", "bonds_to_the_slab_Å": {"Si1–Ni(s)": [2.32], "Si1–Si(s)": [2.35, 2.46], "H2–Si(s)": [1.66], "Si4–Ni(s)": [2.29, 2.36], "H7–Ni(s)": [1.68]}, "own_bonds_Å": {"Si1–H2": 1.71, "Si1–H3": 1.5, "Si1–Si4": 2.67, "Si4–H5": 1.49, "Si4–H6": 1.51, "Si4–H7": 1.64}, "bader_charge_e": -0.25, "bader_charges_e": {"Si1": 1.01, "H2": -0.72, "H3": -0.6, "Si4": 1.86, "H5": -0.63, "H6": -0.64, "H7": -0.53}, "work_function_eV": {"clean": 5.01, "with_it": 4.75}, "d_band_centre_of_the_bonded_atoms_when_clean_eV": -1.77, "largest_move_of_a_slab_atom_Å": 0.29, "wavenumbers_cm-1": "115 179 239 269 273 295 441 444 544 577 606 613 744 898 1153 1182 1468 1479 2051 2069 2130", "poses_and_their_eV_above_it_on_the_structures_mesh": [["Si to 1 Ni and 2 Si; H to 1 Si; Si to 2 Ni; H to 1 Ni", 0.0], ["Si to 2 Ni and 1 Si; H to 1 Ni (×2); Si to 2 Ni", 0.3], ["Si to 1 Ni and 1 Si; Si to 2 Ni; H to 1 Ni", 0.33], ["Si to 1 Si; Si to 2 Ni; H to 1 Ni (×2)", 0.36], ["Si to 1 Si; Si to 2 Ni and 1 Si; H to 1 Ni (×2)", 0.38], ["Si to 1 Ni and 2 Si; H to 1 Ni", 0.57]], "structure_Å": "Si1 0.00 0.00 1.54; H2 -0.45 -1.62 1.24; H3 -0.14 -0.28 3.01; Si4 2.15 1.49 2.06; H5 3.08 0.84 3.03; H6 1.01 2.04 2.87; H7 2.94 2.87 1.67; Si(s) 0.54 -1.77 -0.08; Si(s) -1.63 0.90 0.10; Ni(s) 1.89 0.06 0.20; Ni(s) 2.56 2.55 0.07"}, "run_times": ["a search for a fragment's poses with the learned potential PET-MAD (87 atoms): 247 s on 16 vCPUs (AMD EPYC).", "relaxations with a learned potential, and not DFT (87 atoms): 13 s on one shared H100.", "rev-vdW-DF2 relaxation of a slab, 7 runs (80 to 87 atoms): 40 to 134 s each on 16 vCPUs (AMD EPYC, Intel Xeon).", "rev-vdW-DF2 single point on a slab, with a search for lower electronic states, 3 runs (80 to 87 atoms): 25 to 820 s each on 16 vCPUs (AMD EPYC, Intel Xeon).", "r²SCAN+rVV10 single point on a slab, with a search for lower electronic states, 2 runs (80 to 87 atoms): 119 to 243 s each on 16 vCPUs (AMD EPYC, Intel Xeon).", "optB88-vdW single point on a slab, with a search for lower electronic states, 2 runs (80 to 87 atoms): 48 to 123 s each on 16 vCPUs (Intel Xeon).", "RPBE single point on a slab, with a search for lower electronic states, 2 runs (80 to 87 atoms): 28 to 31 s each on 16 vCPUs (AMD EPYC).", "rev-vdW-DF2 force constants of an adsorbate by finite differences in the DFT code, 2 runs (87 atoms): 334 to 786 s each on 16 vCPUs (AMD EPYC, Intel Xeon)."]}